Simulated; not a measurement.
{"formula": "CdSe", "space_group": "P4_2/mnm", "property": "large polarons", "method": {"name": "r²SCAN+rVV10, by Fröhlich's model and Feynman's solution of it, from the band masses, the Born charges and the vibrations at Γ, with the response to a field in r²SCAN", "program": "dft", "known_error": "In our tests on six simple semiconductors and halides, the electrons' coupling lay within 20% of the value that follows from measurements in five (listed by Devreese, arXiv:cond-mat/0004497) and was half of it in CuCl (whose measured phonon we took from memory), and holes, edges of d or f bands and compounds of Pb, Bi or Po weren't tested."}, "notes": ["Spin–orbit coupling is left out. Where an edge is made of the levels of Se, other than s levels, it can change that carrier's mass severalfold, and the other values change with the mass.", "Masses are in electron masses, at the polar phonons' energy from each band edge, and α is the Fröhlich coupling. The model leaves out short-range forces, which can trap a carrier whatever its α.", "The remaining notes are on the crystal's structure and ground state.", "The gap in r²SCAN+rVV10 is typically 20 to 30% too narrow, by our tests."], "caution": "Some of these results are doubtful; see the notes after them.", "values": {"electron_frohlich_coupling": 0.432, "electron_polaron_binding_meV": 11, "electron_polaron_mass_m_e": 0.12, "hole_frohlich_coupling": 1.19, "hole_polaron_binding_meV": 30, "hole_polaron_mass_m_e": 1.5, "mean_longitudinal_polar_phonon_meV": 25}, "structure": {"cell": {"a": 7.388, "c": 4.371}, "sites": [["Cd", "4f", 0.1769, 0.1769, 0], ["Se", "4g", 0.1857, 0.8143, 0]], "relaxed_in": "r²SCAN+rVV10", "starting_structure": "a calculated one from the Alexandria database"}, "ground_state": {"method": "r²SCAN+rVV10", "program": "dft", "energy_above_hull_meV_per_atom": 48, "magnetic_order": "none"}, "notes_on_the_results": {"notes": ["ε∞ is 6.06 and ε₀ is 9.15, and 1/ε∞ − 1/ε₀, as a mean over directions, is 0.0557. The longitudinal polar modes that screen most lie between 21 and 27 meV.", "Electrons, at Γ: the conductivity mass is 0.11, and α uses ⟨√m⟩² = 0.11. Summed over the polar modes, α is 0.43, and with a mean phonon of 25 meV the length √(ħ/2mω) is 37.6 Å. The polaron is bound by 10.8 meV, and its mass is 0.12.", "Holes, at Γ: the conductivity mass is 1.2, and α uses ⟨√m⟩² = 0.84, over 3 bands. Summed over the polar modes, α is 1.19, and with a mean phonon of 25 meV the length √(ħ/2mω) is 13.5 Å. The polaron is bound by 30.1 meV, and its mass is 1.5. With the band's anisotropy, the coupling adds to the polaron's mass, to first order, as α = 1.34 would in a round band. By direction and band, the masses run from about 0.10 to 2.4 or more, so one mass stands for them only roughly.", "Each band within 0.12 eV of an edge is calculated out to 0.4 Å⁻¹ from it, and interpolated smoothly between the calculated directions. The conductivity mass is from the carriers' mean squared speed in those bands, by Boltzmann's weights. Their kT is set to two fifths of the phonons' energy, so that a parabolic band's current would be carried at that energy.", "For the coupling and the range of masses, a band is taken as a parabola in each direction, which understates α and the polaron's mass where it flattens further out. Where it doesn't reach the phonons' energy, the parabola is fitted where it comes nearest to that, and is rough. In the coupling, a split-off band counts by its Boltzmann factor at 300 K, or is left out if it's over 0.04 eV away and flat in some direction. A polaron's mass is the conductivity mass times the factor that Feynman's whole solution gives for the ellipsoid that best fits its band.", "The lowest vibration at Γ, at 8i cm⁻¹, is too near zero to tell whether the crystal would distort.", "With so narrow a calculated gap, ε∞ and a light band's mass can be far off, and the polarons' values with them.", "The remaining notes are on the crystal's structure and ground state.", "The crystal lies 48 meV per atom above another structure of this formula, a measured one (COD 9016056) in space group P6_3mc."]}, "run_times": {"this_property": ["r²SCAN+rVV10 finite-difference Γ-point phonons with their ground state (8 atoms, 90 k-points): 74 s on 16 vCPUs (Intel Xeon).", "r²SCAN DFPT permittivity and Born charges with their ground state (8 atoms, 90 k-points, 324-point k-mesh for the density and further k-points of its own for the field's response): 60 s on 16 vCPUs (AMD EPYC).", "r²SCAN+rVV10 single point with band energies (8 atoms, 54 k-points, bands at 49 k-points): 19 s on 4 vCPUs (Intel Xeon).", "Together these used 37 vCPU-minutes."]}}